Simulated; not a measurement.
{"formula": "Ti2Ge", "space_group": "P4/nmm", "property": "electric field gradients and quadrupole couplings", "method": {"name": "r²SCAN", "program": "dft", "known_error": "In our tests on 74 crystals, none a known magnet or with a U, 83 quadrupole couplings lay typically 10% from the measured ones, but small ones can be far off, and in four salts with nearly degenerate d orbitals Fe's Mössbauer splittings were mostly 1.6 to 3 times too large."}, "notes": ["The gradients are for atoms at rest. Vzz is the tensor's principal value of largest size. A coupling is the size of eQVzz/h, for the isotope's tabulated quadrupole moment Q (Stone, IAEA, INDC(NDS)-0833, 2021). A site's number counts its element's sites in the structure's order.", "The remaining notes are on the crystal's structure and ground state.", "r²SCAN can give a metal moments that are too large, or that the real one lacks, and can choose the wrong order."], "caution": "Some of these results are doubtful; see the notes after them.", "structure": {"origin_choice": 2, "cell": {"a": 3.708, "c": 7.133}, "sites": [["Ti", "2a", 0.75, 0.25, 0], ["Ti", "2c", 0.25, 0.25, 0.3576], ["Ge", "2c", 0.25, 0.25, 0.7252]], "relaxed_in": "r²SCAN", "starting_structure": "a calculated one from the Alexandria database"}, "values": {"sites": {"Ti1": {"Vzz_1e21_V_per_m2": -1.55, "asymmetry": 0.09, "Vzz_axis": "at 90° to its shortest bond (to Ti)", "isotope": "49Ti", "quadrupole_coupling_size_MHz": 9.28, "highest_NQR_line_MHz": 1.99}, "Ti2": {"Vzz_1e21_V_per_m2": -3.9, "asymmetry": 0.17, "Vzz_axis": "along c (towards a neighbouring Ge)", "isotope": "49Ti", "quadrupole_coupling_size_MHz": 23.3, "highest_NQR_line_MHz": 4.97}, "Ge": {"Vzz_1e21_V_per_m2": -3.07, "asymmetry": 0.34, "isotope": "73Ge", "quadrupole_coupling_size_MHz": 14.6, "highest_NQR_line_MHz": 2.41}}}, "ground_state": {"method": "r²SCAN", "program": "dft", "energy_above_hull_meV_per_atom": 25, "magnetic_order": "antiferromagnetic"}, "notes_on_the_results": {"notes": ["At Ge, a coarser mesh of k-points may change the gradient by up to a quarter, or by 0.04 × 10²¹ V/m² where it is small.", "The gradients are those of the magnetic state, whose order, uneven filling of the orbitals or slight distortion can give a site a gradient or an asymmetry that the structure's symmetry forbids. Where it makes a site's atoms differ, the largest is given. Vzz runs from −3.07 to −2.95 at Ge. An NQR line leaves out the hyperfine field of that order, which would split it.", "The remaining notes are on the crystal's structure and ground state.", "The crystal lies 25 meV per atom above another structure of this formula, one from Alexandria in space group P-62m.", "In its magnetic order, a distortion strains the crystal by up to 0.5% and shifts atoms by up to 0.01 Å, which is averaged out in the structure that is given."]}, "run_times": {"this_property": ["r²SCAN single point with electric field gradients, 2 runs (24 atoms, spin-polarised): 78 s (240 k-points) and 2.7 min (490 k-points) on 16 vCPUs (AMD EPYC)."]}}